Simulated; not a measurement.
{"formula": "CaGdGa3O7", "space_group": "Cmm2", "property": "Mössbauer parameters", "of": {"nucleus": "155Gd"}, "method": {"name": "r²SCAN", "program": "dft", "known_error": "In our tests its isomer shifts missed 17 measured ones by 0.02 mm/s on average, of a range of 0.7."}, "notes": ["The parameters are for atoms at rest. Velocities are for the γ ray of 86.5 keV. The coupling is eQVzz, for the ground level's tabulated quadrupole moment Q of +1270 mb (Stone, IAEA, INDC(NDS)-0833, 2021).", "The isomer shift is against a source in SmPd₃, from the density at the nucleus by a straight line that is fitted to the measured shifts of 17 sites. Thirteen of those sites are in closely related silicides, and none is in an oxide. In our tests on three metals, Vzz was 0.4 to 1.6 times the measured one.", "Spin–orbit coupling is left out, which can move the gradients at and beside Gd. In our tests it moved some heavy elements' by next to nothing, and Bi's in Bi₂Se₃ by over half.", "The gradients are those of the magnetic state, whose order, uneven filling of the orbitals or slight distortion can give a site a gradient or an asymmetry that the structure's symmetry forbids.", "The remaining notes are on the crystal's structure and ground state.", "The gap in r²SCAN is typically 20 to 30% too narrow, by our tests.", "r²SCAN can choose the wrong magnetic order, or give one to a crystal that really has none."], "caution": "The crystal's structure or ground state is in some doubt; see the notes after the results.", "values": {"sites": {"Gd": {"isomer_shift_mm_per_s": 0.58, "quadrupole_coupling_mm_per_s": -10.75, "Vzz_1e21_V_per_m2": -24.4, "asymmetry": 0.02, "Vzz_axis": "at 48° to its shortest bond (to O)"}}}, "structure": {"cell": {"a": 11.125, "b": 11.11, "c": 5.194}, "sites": [["Ca", "4e", 0, 0.1596, 0], ["Gd", "4d", 0.3389, 0, 0.0313], ["Ga", "4c", 0.25, 0.25, 0.5215], ["Ga", "4d", 0.145, 0, 0.4798], ["Ga", "4e", 0, 0.3548, 0.5543], ["O", "2a", 0, 0, 0.3157], ["O", "2b", 0, 0.5, 0.728], ["O", "4d", 0.1487, 0, 0.8252], ["O", "4e", 0, 0.3683, 0.2084], ["O", "8f", 0.1249, 0.2859, 0.7343], ["O", "8f", 0.2233, 0.1227, 0.3047]], "relaxed_in": "r²SCAN", "starting_structure": "a guess, made by putting other elements into another crystal's structure, and relaxing or resizing it with learned potentials"}, "ground_state": {"method": "r²SCAN", "program": "dft", "energy_above_hull_meV_per_atom": 44, "magnetic_order": "antiferromagnetic", "kind_of_order_is_decided_in_this_method": false}, "notes_on_the_results": {"notes": ["No hyperfine field is given, since in our tests at Eu and Gd its contact part was 3 to 8 times the whole measured field.", "The remaining notes are on the crystal's structure and ground state.", "The magnetic order is undecided, since the lowest states are too close to rank with confidence.", "The gap depends on the order: in r²SCAN and on the same k-points, another state, with a net moment of 7.0 μB per formula unit, has a gap that is 0.06 eV narrower."]}, "run_times": {"this_property": ["r²SCAN single point with electric field gradients (24 atoms, 128 k-points, spin-polarised): 2.6 min on 16 vCPUs (Intel Xeon)."]}}